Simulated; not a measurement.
{"formula": "CsPbI3", "space_group": "Pnma", "property": "relaxed structure and ground state", "method": {"name": "HSEsol", "program": "dft", "in_general": "The crystal is relaxed with density functional theory in a plane-wave PAW code, using HSEsol, a hybrid of PBEsol with a quarter of exact exchange at short range, with spin. DFT starts from a learned potential's guess (PET-MAD or PET-OMat) where that lies near the starting structure, and from the starting structure too where the guess goes far. A few collinear magnetic orders are tried wherever a moment survives, and the relaxation keeps the starting symmetry unless such an order lowers it. All this is at 0 K, for perfectly ordered crystals, without zero-point energy, spin–orbit coupling, a Hubbard U or long-range dispersion forces. Here r²SCAN relaxes each crystal first and searches its magnetic orders. HSEsol then relaxes it again on a coarser k-mesh, and its energy is corrected to the usual mesh by the change that r²SCAN shows between the two. In HSE06, where we tested it, that leaves an error of about 2 meV per atom in an insulator, and up to 20 in a metal. Where both functionals give a crystal no moments and a gap of over 0.15 eV, and r²SCAN shows that the coarser mesh displaces its structure, that is corrected in the same way.", "caveats": ["Spin–orbit coupling, which is left out, may narrow this gap. In our tests on 186 insulators with lead, pooled over methods from PBE and r²SCAN to hybrids and G₀W₀, it took 0.3 eV off the gap in the median, and up to 1.4.", "HSEsol keeps HSE06's screening length, which HSE06's authors chose partly by its agreement with 13 solids' measured band gaps, and this crystal may have been among them.", "Two forms have this group. This is the black perovskite, and the yellow form is calculated apart."]}, "structure": {"cell": {"a": 8.945, "b": 12.374, "c": 8.426}, "sites": [["Cs", "4c", 0.0802, 0.25, 0.471], ["Pb", "4a", 0, 0, 0], ["I", "4c", 0.4926, 0.25, 0.5828], ["I", "8d", 0.1961, 0.5406, 0.69]], "relaxed_in": "HSEsol", "starting_structure": "a measured one from the Crystallography Open Database", "before_relaxation": {"space_group": "Pnma", "cell": {"a": 8.864, "b": 12.484, "c": 8.578}, "sites": [["Cs", "4c", 0.0616, 0.25, 0.4799], ["Pb", "4a", 0, 0, 0], ["I", "4c", 0.497, 0.25, 0.5646], ["I", "8d", 0.1987, 0.5327, 0.6955]]}}, "values": {"volume_Å3_per_atom": 46.63, "density_g_per_cm3": 5.13, "formation_energy_eV_per_atom": -1.114, "band_gap_eV": 2.16, "least_direct_gap_eV": 2.16, "magnetic_order": "none"}, "measured": ["Measured at 295 K: a = 8.864 Å, b = 12.484 Å and c = 8.578 Å (Straus et al., Journal of the American Chemical Society, 2019; COD 4127359). The relaxed volume is 1.8% smaller. In the measured cell, the relaxed fractional coordinates put every atom within 0.19 Å of its measured place."], "notes_on_the_results": {"notes": ["Relaxed CsPbI₃: space group Pnma, 20 atoms in the primitive cell, 46.63 Å³ per atom, 5.13 g/cm³", "Neighbours: Cs has 8 I at 3.81 to 4.17 Å [1 more I at 4.73 Å]. Pb has 6 I (2 at 3.17 and 4 at 3.19 Å) [PbI₆ octahedron]. I1 has 2 Pb at 3.17 Å (154° apart) and 2 Cs at 3.81 and 3.84 Å. I2 has 2 Pb at 3.19 Å (149° apart) and 3 Cs (1 at 3.83, 1 at 4.04 and 1 at 4.17 Å).", "DFT ends in this structure both from the starting structure and from a learned potential's guess. Those two relaxations were in r²SCAN, from whose result HSEsol went on.", "Formation energy: −1.114 eV per atom, from bcc Cs (space group Im-3m), fcc Pb (space group Fm-3m) and solid I₂ (space group Cmce).", "Magnetism: no moments.", "r²SCAN had relaxed the crystal to 48.84 Å³ per atom.", "Band gap (HSEsol): 2.16 eV, direct, at Γ. Spin–orbit coupling, which is left out, may narrow this gap. In our tests on 186 insulators with lead, pooled over methods from PBE and r²SCAN to hybrids and G₀W₀, it took 0.3 eV off the gap in the median, and up to 1.4. On this structure r²SCAN's gap is 2.01 eV, and direct."]}, "run_times": {"this_calculation": ["r²SCAN single point, 3 runs (20 atoms): from 30 s (8 k-points) to 1.7 min (18 k-points, spin-polarised) on 4 vCPUs (Intel Xeon), summing to 3.4 min.", "r²SCAN single point (20 atoms, 54 k-points): 30 s on 16 vCPUs (Intel Xeon).", "r²SCAN relaxation, 2 runs (20 atoms): 13 s (12 k-points, 5 steps) and 25 s (54 k-points, 4 steps) on 16 vCPUs (AMD EPYC).", "r²SCAN relaxation (20 atoms, 8 k-points, 4 steps): 63 s on 4 vCPUs (Intel Xeon).", "HSEsol relaxation (20 atoms, 8 k-points, 7 steps): 11 min on 32 vCPUs (AMD EPYC).", "r²SCAN single point with band energies (20 atoms, 18 k-points, bands at 47 k-points): 65 s on 16 vCPUs (Intel Xeon).", "r²SCAN single point with band energies (20 atoms, 18 k-points, bands at 4 k-points): 50 s on 4 vCPUs (Intel Xeon).", "HSEsol single point (20 atoms, 8 k-points): 92 s on 32 vCPUs (AMD EPYC).", "Together these used 7.5 vCPU-hours."]}}